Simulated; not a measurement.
{"formula": "HfIn", "space_group": "C2/m", "property": "optical response and colour of a metal", "method": {"name": "r²SCAN", "program": "dft", "known_error": "In our tests on 21 metals, its reflectance near 633 nm missed the measured one by 4 percentage points in the median, but by 19 to 28 in copper, TiN and AuAl₂, and in an earlier test by 38 in VN."}, "notes": ["The spectrum is that of independent particles, without local fields or spin–orbit coupling. The free electrons' damping isn't calculated, but taken as 0.1 eV. The transitions between bands are smeared by 0.1 eV, and their lifetimes, which would smooth peaks and dips, are left out.", "A reflectance is a flat surface's at normal incidence, and the colour is that of its mirror reflection in daylight. They and ε are means over polarisations. The film is free-standing and has that mean ε, and the sunlight is AM1.5G. The sphere is far smaller than the wavelength, and a value for a range is a mean over photon energy.", "The lowest plasmon is taken as the first energy at which ε₁ rises through zero with an ε₂ under 2, or under 5 if that zero is sharp. The strongest peak of energy loss can lie far higher. Over 8 eV ε₁ often grazes zero, so the plasmon can be many eV wide, and another zero could have counted. Its energy hasn't been tested against measurement."], "structure": {"cell": {"a": 11.281, "b": 3.232, "c": 5.274, "beta": 114.78}, "sites": [["Hf", "4i", 0.1271, 0, 0.4408], ["In", "4i", 0.3759, 0, 0.0577]], "relaxed_in": "r²SCAN", "starting_structure": "a calculated one from the Alexandria database"}, "values": {"unscreened_plasma_energy_of_free_electrons_eV": 4.52, "least_unscreened_plasma_energy_over_polarisations_eV": 3.5, "polarisation_of_plasmon_and_onset": "in the direction in which the crystal conducts best", "lowest_plasmon_eV": 13.7, "interband_onset_eV": null, "reflectance_percent": {"450 nm": 54, "550 nm": 55, "633 nm": 55, "650 nm": 55}, "permittivity_at_633_nm": {"ε1": 1.1, "ε2": 24}, "interband_ε2": {"0.5 eV": 35, "0.75 eV": 34, "1 eV": 43, "1.25 eV": 33, "1.5 eV": 25, "2 eV": 24, "3 eV": 17, "5 eV": 8.7}, "colour_CIELAB": {"L*": 79, "a*": 1, "b*": 1, "C*": 1}, "sunlight_absorbed_by_an_opaque_piece_percent": 42, "daylight_through_a_10_nm_film_percent": 20, "width_of_hyperbolic_range_eV": 0.0, "absorption_of_a_small_sphere_in_water_um2_per_um3": {"400 to 700 nm": 12, "700 to 1350 nm": 4.7}, "mean_interband_ε2_from_800_to_2500_nm": 34}, "ground_state": {"method": "r²SCAN", "program": "dft", "energy_above_hull_meV_per_atom": 53, "magnetic_order": "none"}, "notes_on_the_results": {"notes": ["The free electrons' plasma energy is 4.52 eV (5.0 at 15° from a, 4.9 along b and 3.5 at 10° from c). The plasmon is given for light polarised in the direction in which the crystal conducts best. That polarisation's ε₁ first rises through zero at 0.69 eV, but with an ε₂ of 48 that is too damped to count as a plasmon. The lowest zero that is sharp, or has little loss, is the plasmon at 13.70 eV.", "Up to 8 eV, the mean ε₂ of the transitions between bands has a local peak of 43 at 1.0 eV. For light polarised in the direction in which the crystal conducts best, the ε₂ of the transitions between bands is already over 1 at 0.3 eV, the lowest energy that is looked at, so no onset is given. A clear window, in which it stays under 1 just above the plasmon, is looked for only where the plasmon lies under 5 eV.", "At 633 nm, by axis, ε is −3.6 + 26i perpendicular to the bc plane, 0.26 + 26i along b and 6.6 + 20i along c. Depending on the polarisation, the reflectance runs from 49 to 60%, a contrast of 11 points.", "The absorption of a small sphere of it in water has no strong, clear peak between 0.5 and 5 eV, but rises to 61 μm² per μm³ by 5 eV. The sphere's plasmon needs ε₁ near −3.5 and a small ε₂.", "From 0.67 eV to 4.38 eV, ε₁ is negative for one polarisation and positive for another. But to count as hyperbolic it has to be larger in size than ε₂ in both, and no such range is 0.05 eV wide. Within that stretch it comes nearest at 1.51 eV, where ε is −8.8 + 27i perpendicular to the bc plane and 6.8 + 21i along c.", "The remaining notes are on the crystal's structure and ground state.", "The crystal lies 53 meV per atom above another structure of this formula, one built by analogy with a form of ZrIn, in space group P4/mmm."]}, "run_times": {"this_property": ["r²SCAN single point with independent-particle optics (4 atoms, 648 k-points, 324-point k-mesh for the optics, 76 bands, k·p interpolation between the k-points): 43 s on 4 vCPUs (AMD EPYC)."]}}